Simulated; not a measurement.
{"formula": "Sc3NiAl3Ge2", "space_group": "P-62m", "property": "Bader charges", "method": {"name": "r²SCAN, with Bader's analysis of the density", "program": "our DFT code", "known_error": "In our tests on over 100 crystals, our DFT code's and VASP's mean charges of an element differed by 0.01 e in the median, and by about 0.3 e at most, in perchlorates, where our DFT code's match a calculation with all the electrons."}, "notes": ["A Bader charge is not an oxidation state: in a salt it's usually smaller, and in an alloy it also counts how the atoms share the space.", "Our own script averages the atoms' charges, and gives any maximum of the density on a bond between two like atoms of a non-metal or metalloid to those atoms.", "Electrons between the atoms, as in an electride, count as an atom's unless the density has a maximum there."], "structure": {"cell": {"a": 6.646, "c": 3.962}, "sites": [["Sc", "3f", 0.4048, 0, 0], ["Ni", "1a", 0, 0, 0], ["Al", "3g", 0.7669, 0, 0.5], ["Ge", "2d", "1/3", "2/3", 0.5]], "relaxed_in": "r²SCAN", "starting_structure": "a calculated one from the Open Quantum Materials Database"}, "values": {"mean_charges_e": {"Sc": 1.49, "Ni": -3.12, "Al": 1.16, "Ge": -2.42}, "mean_basin_volumes_Å3": {"Sc": 11.5, "Ni": 26.5, "Al": 10.9, "Ge": 29.0}}, "ground_state": {"method": "r²SCAN", "program": "our DFT code", "energy_above_hull_meV_per_atom": 0, "magnetic_order": "none"}, "run_times": {"this_property": ["Our DFT code, r²SCAN single point with Bader charges (9 atoms, 832 k-points): 31 s on 4 vCPUs (AMD EPYC)."]}}